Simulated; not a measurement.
{"formula": "SbTeI", "space_group": "C2/m", "property": "lattice thermal conductivity", "of": {"temperature_K": 600}, "method": {"name": "the phonons' Boltzmann equation with three-phonon, four-phonon and isotope scattering, and wave-like tunnelling between branches, on forces from r²SCAN+rVV10", "program": "The DFT code, phono3py 4.13 and FourPhonon 1.3, with our own scripts for the force constants", "known_error": "In our test of r²SCAN+rVV10 near 300 K on 14 crystals of layers or chains, and none of molecules, it was typically a factor of 1.4 from the measured value, and mostly too high."}, "notes": ["The conductivity is a mean over directions, for the perfect lattice as it is at 0 K, whether or not that survives to this temperature.", "The force constants were fitted to the forces in 244 randomly displaced supercells, with Born charges found by perturbation theory with r²SCAN.", "Across weak bonds the value is the least sure: in three layered crystals, other random supercells moved it by 11 to 24%, and the ratio of the best direction to the worst by up to 37%.", "The strongest bonds set the cubic forces' share, which says little of a loosely held atom.", "The carriers' medians are weighted by the heat that each mode carries, and that of the free path needn't be the product of the other two. These medians follow whichever modes still carry the heat, so more scattering can raise them.", "The carriers' speed along a direction is only its part that way, and the figures that name no direction are of the mean.", "Branches are counted from the lowest at each wavevector.", "The phonons' mesh has 2,394 wavevectors, and a listed mode's share of the heat is that of all its equivalent wavevectors together. The modes nearest Γ also stand for the longer waves that the mesh misses, so their shares, and those of the lowest frequencies, depend on the mesh. The four-phonon rates are sampled at random, so the lifetime and share of a mode that is scattered mostly that way can be far off.", "Tunnelling between branches is in the conductivity, and is left out of the shares of the heat and of the medians.", "Wavevectors q are in the reciprocal axes of the conventional cell.", "The values leave out spin–orbit coupling.", "The remaining notes are on the crystal's structure and ground state.", "With spin–orbit coupling a gap in r²SCAN+rVV10 is usually too narrow, so it needn't be nearer the real one than the gap without."], "caution": "Some of these results are doubtful; see the notes after them.", "values": {"conductivity_W_per_m_K": 0.59, "conductivity_by_axis_W_per_m_K": {"a": 0.25, "b": 1.1, "c": 0.3}, "principal_conductivities_W_per_m_K": [0.23, 0.43, 1.1], "isotopically_pure_conductivity_W_per_m_K": 0.59, "conductivity_in_100_nm_grains_W_per_m_K": 0.53, "conductivity_by_axis_within_one_100_nm_grain_W_per_m_K": {"a": 0.21, "b": 1.0, "c": 0.26}, "frequency_below_which_heat_is_carried_in_100_nm_grains_cm-1": {"50%": 33, "90%": 123}, "percent_of_heat_by_the_lowest_three_branches_in_100_nm_grains": 64, "lattice_thermal_diffusivity_mm2_per_s": 0.51, "isochoric_heat_capacity_MJ_per_m3_K": 1.15, "heat_carriers": {"median_free_path_nm": 5.3, "median_speed_km_per_s": 1.3, "median_lifetime_ps": 4.2, "percent_of_heat_capacity_that_carries_half_the_heat": 3.3}, "heat_carriers_along_the_best_direction": {"median_speed_km_per_s": 1.2, "median_lifetime_ps": 3.6, "percent_of_heat_capacity_that_carries_half_the_heat": 3.7}, "heat_carriers_along_the_worst_direction": {"median_speed_km_per_s": 0.82, "median_lifetime_ps": 7.3, "percent_of_heat_capacity_that_carries_half_the_heat": 0.45}, "frequency_below_which_heat_is_carried_cm-1": {"50%": 31, "90%": 121}, "percent_of_heat_by_frequency_cm-1": {"0 to 20": 28, "20 to 40": 37, "40 to 60": 11, "60 to 80": 7, "80 to 100": 2, "100 to 120": 3, "120 to 140": 7, "over 140": 4}, "percent_of_heat_by_branch": {"1": 18, "2": 26, "3": 24, "4": 5, "5": 2, "6": 1, "7 to 18": 24}, "modes_that_carry_the_most_heat": [{"branch": 3, "at": "q = (0, 1/19, 0)", "equivalent_wavevectors": 2, "frequency_cm-1": 12, "speed_km_per_s": 2.9, "lifetime_ps": 38, "percent_of_heat": 2.0}, {"branch": 3, "at": "q = (1/7, 1/19, −1/9)", "equivalent_wavevectors": 4, "frequency_cm-1": 14, "speed_km_per_s": 2.5, "lifetime_ps": 17, "percent_of_heat": 1.2}, {"branch": 3, "at": "q = (1/7, 0, 0)", "equivalent_wavevectors": 2, "frequency_cm-1": 10, "speed_km_per_s": 2.4, "lifetime_ps": 31, "percent_of_heat": 1.1}, {"branch": 3, "at": "q = (1/7, 0, −1/9)", "equivalent_wavevectors": 2, "frequency_cm-1": 9, "speed_km_per_s": 2.1, "lifetime_ps": 42, "percent_of_heat": 1.1}, {"branch": 2, "at": "q = (1/7, 1/19, 0)", "equivalent_wavevectors": 4, "frequency_cm-1": 9, "speed_km_per_s": 1.6, "lifetime_ps": 36, "percent_of_heat": 1.0}, {"branch": 3, "at": "q = (0, 0, 1/9)", "equivalent_wavevectors": 2, "frequency_cm-1": 14, "speed_km_per_s": 2.6, "lifetime_ps": 21, "percent_of_heat": 0.9}, {"branch": 2, "at": "q = (0, 1/19, 1/9)", "equivalent_wavevectors": 4, "frequency_cm-1": 11, "speed_km_per_s": 1.7, "lifetime_ps": 28, "percent_of_heat": 0.9}, {"branch": 2, "at": "q = (1/7, 1/19, −1/9)", "equivalent_wavevectors": 4, "frequency_cm-1": 8, "speed_km_per_s": 1.4, "lifetime_ps": 34, "percent_of_heat": 0.7}], "heat_capacity_weighted_anharmonic_linewidth_percent_of_frequency": 6.3, "that_linewidth_without_four_phonon_scattering_percent": 4.2, "cubic_forces_at_classical_thermal_displacements_percent_of_harmonic": 27, "four_phonon_percent_of_heat_carrying_phonons_scattering": 20, "tunnelling_percent_of_conductivity": 15}, "structure": {"cell": {"a": 13.865, "b": 4.251, "c": 9.355, "beta": 129.02}, "sites": [["Sb", "4i", 0.1322, 0, 0.2554], ["Te", "4i", 0.1761, 0, 0.5955], ["I", "4i", 0.4193, 0, 0.1359]], "relaxed_in": "r²SCAN+rVV10", "starting_structure": "a measured one from the Crystallography Open Database"}, "ground_state": {"method": "r²SCAN+rVV10", "program": "dft", "energy_above_hull_meV_per_atom": 0, "magnetic_order": "none"}, "notes_on_the_results": {"notes": ["The direction of the lowest principal value lies 15° from a.", "The conductivity would be 28% higher without four-phonon scattering, and 4% lower in the relaxation-time approximation.", "Our own correction for the longest sound waves, which phono3py's mesh samples poorly, gives 6% of the conductivity.", "The grains' walls are taken to scatter every phonon. The conductivity in grains includes 0.09 W/(m K) of tunnelling, which was calculated again with the walls' scattering added to the modes' widths. The values by axis within one grain include tunnelling.", "Tunnelling isn't calculated again for the mean values without four-phonon scattering and with one isotope of each element, but is held at 0.09 W/(m K).", "By the fitted force constants, the lowest optical mode at Γ is 42 cm⁻¹, with 43% of its kinetic energy on Sb, 32% on Te and 24% on I; and the lowest mode of the waves that double the cell, at q = (0, 0, 1/2), is 14 cm⁻¹, moving the atoms mostly along b, with 51% of its kinetic energy on Sb, 34% on Te and 15% on I. Under 40 cm⁻¹ the fit can be off by tens of cm⁻¹, and can hide a weak instability. A mode can be low because its atoms are heavy, so these shares needn't show which atom is held most loosely.", "At 600 K its phonons are strongly damped. Heat then also shifts their frequencies, which is left out, and can change the value by a third or more.", "A separate calculation of its harmonic spectrum, by frozen waves, found no imaginary mode at its own wavevectors.", "The remaining notes are on the crystal's structure and ground state.", "At its size, the gap in r²SCAN+rVV10 is typically 20 to 40% too narrow, by our tests, and can be under half the real one."]}, "run_times": {"this_property": ["Drawing of randomly displaced supercells: 1 s on 4 vCPUs (AMD EPYC).", "r²SCAN+rVV10 single point, 148 runs: from 9 s (30 atoms, 6 k-points) to 23 s (30 atoms, 18 k-points) on 16 vCPUs, summing to 32 min.", "r²SCAN+rVV10 single point, 100 runs: from 13 s (18 atoms, 8 k-points) to 42 s (24 atoms, 2×2×2 k-mesh) on 4 vCPUs (AMD EPYC), summing to 38 min.", "r²SCAN DFPT permittivity and Born charges with their ground state (6 atoms, 120 k-points, further k-points of its own for the field's response): 60 s on 16 vCPUs (AMD EPYC).", "phono3py and FourPhonon, phonon Boltzmann transport with three-phonon scattering and randomly sampled four-phonon processes, after a fit of force constants to given forces (6 atoms, 2,394 three-phonon q-points): 7.6 min on 16 vCPUs (AMD EPYC).", "Together these used 13 vCPU-hours."]}}